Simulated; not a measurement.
{"formula": "Cs3UNp2Se6", "space_group": "C2/m", "property": "Mössbauer parameters", "of": {"nucleus": "237Np"}, "method": {"name": "r²SCAN+rVV10", "program": "dft", "known_error": "In our tests its isomer shifts missed 6 measured ones by 6 mm/s on average, of a range of 92."}, "notes": ["The parameters are for atoms at rest. They are calculated with harder PAW data than usual. Velocities are for the γ ray of 59.54 keV. The coupling is eQVzz, for the ground level's tabulated quadrupole moment Q of +3886 mb (Stone, IAEA, INDC(NDS)-0833, 2021).", "The isomer shift is against NpAl₂, from the density at the nucleus by a straight line that is fitted to the measured shifts of 6 sites. So few sites, of which only one is in a metal, make the known error itself unsure. The one of Np(VI) was missed by 16 mm/s when it was left out of the fit. We haven't compared this nucleus's calculated couplings with measured ones.", "Spin–orbit coupling is left out, which can move the gradients at and beside U and Np. In our tests it moved some heavy elements' by next to nothing, and Bi's in Bi₂Se₃ by over half.", "The gradients are those of the magnetic state, whose order, uneven filling of the orbitals or slight distortion can give a site a gradient or an asymmetry that the structure's symmetry forbids.", "The remaining notes are on the crystal's structure and ground state.", "A partly filled 5f shell has several states in r²SCAN, and a calculation can end in one that is up to 0.1 eV per atom above the lowest, with another gap and another ranking of the magnetic orders.", "The ground state's moments on uranium and neptunium are the spins alone, without the orbital moments that spin–orbit coupling brings. The real moments on uranium and neptunium, and their order, may be quite different, or they may vanish.", "r²SCAN puts the filled 5f levels of uranium and neptunium too high and the empty ones too low, so the real gap may be much wider than r²SCAN's.", "With spin–orbit coupling a gap in r²SCAN+rVV10 is usually too narrow, so it needn't be nearer the real one than the gap without.", "r²SCAN+rVV10 can choose the wrong magnetic order, or give one to a crystal that really has none."], "caution": "The crystal's structure or ground state is in some doubt; see the notes after the results.", "values": {"sites": {"Np": {"isomer_shift_mm_per_s": 25, "quadrupole_coupling_mm_per_s": null}}}, "structure": {"cell": {"a": 7.525, "b": 13.04, "c": 8.707, "beta": 106.86}, "sites": [["Cs", "2a", 0, 0, 0], ["Cs", "4g", 0, 0.3331, 0], ["U", "2d", 0, 0.5, 0.5], ["Np", "4h", 0, 0.1665, 0.5], ["Se", "4i", 0.2296, 0, 0.6908], ["Se", "8j", 0.2306, 0.3334, 0.6906]], "relaxed_in": "r²SCAN+rVV10", "starting_structure": "a calculated one from the Alexandria database"}, "ground_state": {"method": "r²SCAN+rVV10", "program": "dft", "energy_above_hull_meV_per_atom": 0, "magnetic_order": "ferromagnetic", "kind_of_order_is_decided_in_this_method": false}, "notes_on_the_results": {"notes": ["At Np the calculation gives a quadrupole coupling eQVzz of +19.54 mm/s, from Vzz = +9.99 at 56° to its shortest bond (to Se) and η = 0.18, with Vzz in 10²¹ V/m².", "No quadrupole coupling is given as a value, since the f shell may be partly filled, and this calculation can't be relied on for which of its orbitals are filled.", "No hyperfine field is given, since at Np it usually comes mostly from the 5f electrons' orbital moment, which needs spin–orbit coupling.", "The remaining notes are on the crystal's structure and ground state.", "The magnetic order is undecided, since an order that lay near or below parallel spins in rougher runs has no final run on this structure.", "Relaxing the crystal in its magnetic order failed or led to another order, so its structure is not its own minimum."]}, "run_times": {"this_property": ["r²SCAN+rVV10 single point with electric field gradients, with its SCF unconverged, 2 runs (24 atoms, 60 k-points, spin-polarised, 800 eV cutoff): 41 to 77 min each on 32 vCPUs (Intel Xeon).", "r²SCAN+rVV10 single point with electric field gradients (24 atoms, 60 k-points, spin-polarised, 800 eV cutoff): 2.9 h on 32 vCPUs (Intel Xeon).", "Together these used 157 vCPU-hours."]}}